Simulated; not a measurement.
{"property": "capture of carriers at a defect's level", "host": "monoclinic ZrO₂", "formula": "ZrO2", "space_group": "P2_1/c", "defect": "Se on a site of O", "symbol": "Se_O", "level": "(0/-1)", "lies_on": "site 2 of O's 2 kinds (3 Zr at a mean 2.09 Å in the crystal)", "series": ["Capture at the levels of Se_O in monoclinic ZrO₂", "Capture at the (0/-1) level of Se_O in monoclinic ZrO₂, alone and with a neighbouring defect", "Capture at the (0/-1) level of defects on a site of O in monoclinic ZrO₂", "Capture at the (0/-1) level of Se on an anion's site, in several hosts"], "method": "Every value is calculated by DFT, and not measured, in our plane-wave PAW DFT code. Each is under its method's name: the screened hybrid HSE06; DD-r²SCAN, which is r²SCAN with a share of 1/ε∞ = 0.206 of unscreened exact exchange; the middle-range hybrid HISS; or plain r²SCAN, whose gap is too narrow. The cell has 144 sites, on r²SCAN's lattice, with one mean-value k-point and smooth cutoffs centred on 510 eV (HSE06 and HISS) and 540 eV (DD-r²SCAN and r²SCAN). Each charge's start came from a search of many sites, shapes and spins in r²SCAN and HSE06. HSE06 relaxed those starts. To find two states that a downhill path joins, one charge's structure is then given the other charge and relaxed. Each method relaxed both states at those spins, and followed each along the line through the minima, with closed shells kept unpolarised. Lower electronic states were searched for at both minima's structures, and not at the other points. The points take a looser SCF tolerance than the default, which moved a test's energy by under 0.2 meV. Where the carrier leaves its orbital on the defect, the difference of the two curves is extended as a straight line. Levels have Kumagai and Oba's correction (Phys. Rev. B 89, 195205), and count from that method's own band edges. The ions beyond the cell are added, as a second vibration that a point charge displaces, to the relaxation energies, Huang–Rhys factors, light, barriers and cross-sections. Cross-sections follow Alkauskas, Yan and Van de Walle (Phys. Rev. B 90, 075202), on each method's anharmonic curves. All take HSE06's electron–phonon coupling with the bands within 26 meV of the edge, uncorrected for the cell's charge, and a point charge's Sommerfeld factor at HSE06's harmonic mean mass. That analysis is by our own code. There is no spin–orbit coupling, dispersion term, vibrational entropy or narrowing of the gap by vibrations.", "lab_check": {"result": "This kind missed most of the marks that were set before it was compared with measurements. Only its levels passed. The figures are HSE06's, mostly for Si, Ge and GaN, and no gate oxide or silicon nitride was checked.", "levels": "Passed in HSE06 and DD-r²SCAN, and missed in the other two. 55 of 57 were found, and missed by 0.13 eV on average (10% of the gap), and by up to 0.67. DD-r²SCAN's missed by 0.13, HISS's by 0.18 and r²SCAN's by 0.28. Differences within a host missed by 0.14 eV, which is 90% of their mean size, though those over 0.2 eV had the right sign in 93% of pairs. The only three in oxides (Ga₂O₃ and ZnO) were all about 0.4 eV too shallow (34 to 71% of their depth). HSE06's gaps of GaN and AlN are 8% too narrow, and the other hybrids' 5 to 16% too wide. Oxides' gaps may be further off.", "relaxation_energies": "Missed. 20 were too large by 0.17 eV on average (53% of the measured mean), as an offset and not a factor, and the other hybrids' were larger still. In GaN about 0.07 eV of that comes from how the measured ones are defined. Changes within a host were good to 28%, and those over 0.1 eV had the right sign in 96% of pairs. Ten phonon energies were 37% too low, largely as they leave out the ions beyond the cell.", "light": "Missed. All 16 energies were too low, by 0.45 eV on average (17%; DD-r²SCAN's missed by 12% and HISS's by 11%) and by up to 1.3 in ZnO, though changes over 0.2 eV within a host all had the right sign. Ten widths in GaN were within 11% on average, but their order was unreliable.", "cross_sections": "Missed badly. 30 of 44 got a value. The 16 that release under three times their relaxation energy were off by a median factor of 10, and by up to 10⁵. The other 14 were off by a median factor of about 6,000, and by up to 10¹⁰ or more, nearly all too low, as were all 7 at attractive centres.", "barriers": "Missed. The cross-sections' own had a value for only 11, which missed by 0.02 eV on average, or as much as their size. Of the 16 classical barriers on the curves, 8 were under 0.1 eV, and the rest were 0.12 to 2.3 eV. So a high barrier or a small cross-section here doesn't show that the real capture is slow."}, "known_error": "A random sample, of 69 levels of 25 defects, was repeated in HSE06 in a cell about twice as large, at one k-point. In gaps over 2 eV the levels moved by 0.3% of the gap on average, the relaxation energies by 1.5% of their mean and the barriers by 5% of theirs. In narrower gaps those were 1.3%, 7% and 27%, the last mostly in a few cases. Cross-sections typically moved under twofold, but at worst by over 10⁵ (in Ge). By the later, fuller set of those repeats, about one in nine distances between the minima, and one in seven Huang–Rhys factors, moved by 10% or more. Searching 26 crossings in all coordinates changed their barriers by about 20% of their mean, and lowered 5 by over 0.1 eV. In a small cell, VASP's HSE06 repeated 172 sums of the two relaxation energies to 0.3% of their mean in the wider gaps, and to 0.5% in the narrower. In one more it ended in another electronic state, and was 55% higher. A barrier that rests on an extended curve is rough. Searching 47 defects again, with three times the random moves, found a state that was over 0.1 eV lower at 5 of their 154 stable charges (3%), all in oxides.", "definitions": "Q is the mass-weighted distance along the straight line from the higher charge's minimum (x = 0) to the lower's (x = 1). A charge's relaxation energy is its energy at the other's structure above its own minimum. Its phonon energy is from the cell's curvature along Q about that minimum, and its Huang–Rhys factor counts the phonons in its relaxation. A barrier on the curves is the least classical energy at which the two states meet, with the carrier at its band's edge. Tunnelling or a crossing off the line can make a real activation energy far lower, and a repulsive centre's field adds to it. Marcus's is (released − λ)²/4λ, for the mean relaxation energy λ, where the two are within twofold. A capture is inverted if it releases more than the final charge's relaxation energy. Light's energies are vertical ones, between the level and that band's edge. They're given where they lie in the gap and both charges keep the carrier on the defect, and don't show that it glows. A width is at half height, for a Gaussian. It takes one vibration along the line for all those in the cell, and so is narrower than they would give wherever soft and stiff ones both take part. A cross-section is for direct capture by many phonons alone, into one final structure, and is the coefficient over √(3kT/m), with the density-of-states mass. It leaves out capture through excited or hydrogen-like states, other vibrations, Auger capture and light, so a real one can be far larger. The carrier is taken to be in its band, though many oxides trap holes by themselves. A host's atom between the sites, with an empty site beside it, has sometimes just swung aside by about 1 Å, with its bonds whole. A small v is a vacancy.", "notes_with_values_in_HSE06_unless_they_name_another_method": ["In this host HSE06 traps a hole with no defect, about 0.18 eV from its band's edge. So a defect binds one only by as much as its level is deeper than that.", "Some of these results are doubtful; see the notes after them."], "band_gap_eV": {"HSE06": 5.29, "DD-r²SCAN": 6.01, "HISS": 6.14, "r²SCAN": 4.15}, "level_above_valence_band_eV": {"HSE06": 5.05, "DD-r²SCAN": 5.48, "HISS": 5.77, "r²SCAN": 4.2}, "distance_between_the_minima_u½Å": {"HSE06": 1.77, "DD-r²SCAN": 1.87, "HISS": 1.82, "r²SCAN": 1.28}, "longest_move_of_an_atom_Å": {"HSE06": 0.17, "DD-r²SCAN": 0.18, "HISS": 0.18, "r²SCAN": 0.13}, "part_of_each_relaxation_energy_from_ions_beyond_the_cell_eV": 0.27, "states": [{"charge": 0, "net_spin_μB": 0, "structure_in_HSE06": "One Se lies 0.83 Å from a 3-fold site of O, with 4 Zr at 2.48 to 2.95 Å and 8 O at 2.69 to 3.05 Å. Only an atom's twelve nearest neighbours are counted, and others may be as near as the last.", "relaxation_energy_eV": {"HSE06": 0.83, "DD-r²SCAN": 0.9, "HISS": 0.93, "r²SCAN": 0.57}, "phonon_energy_meV": {"HSE06": 39, "DD-r²SCAN": 39, "HISS": 41, "r²SCAN": 39}, "Huang_Rhys_factor": {"HSE06": 18.0, "DD-r²SCAN": 19.0, "HISS": 19.0, "r²SCAN": 11.0}}, {"charge": -1, "net_spin_μB": 1, "structure_in_HSE06": "One Se lies 0.82 Å from a 3-fold site of O, with 4 Zr at 2.48 to 2.96 Å and 8 O at 2.68 to 3.04 Å. Only an atom's twelve nearest neighbours are counted, and others may be as near as the last.", "relaxation_is_a_rough_one_from_an_extended_curve_in": "HSE06, DD-r²SCAN, HISS and r²SCAN", "relaxation_energy_eV": {"HSE06": 0.67, "DD-r²SCAN": 0.64, "HISS": 0.73, "r²SCAN": 0.47}, "phonon_energy_meV": {"HSE06": 34, "DD-r²SCAN": 35, "HISS": 37, "r²SCAN": 26}, "Huang_Rhys_factor": {"HSE06": 15.0, "DD-r²SCAN": 14.0, "HISS": 15.0, "r²SCAN": 11.0}}], "electron_capture": {"reaction": "Se_O(0) + e⁻ → Se_O(-1)", "centre": "neutral", "energy_released_eV": {"HSE06": 0.24, "DD-r²SCAN": 0.53, "HISS": 0.37, "r²SCAN": -0.05}, "barrier_rests_on_an_extended_curve_in": "HSE06, DD-r²SCAN, HISS and r²SCAN", "barrier_on_the_curves_eV": {"HSE06": 0.07, "DD-r²SCAN": 0.01, "HISS": 0.06}, "Marcus's_barrier_eV": {"HSE06": 0.09, "DD-r²SCAN": 0.02, "HISS": 0.07, "r²SCAN": 0.15}, "absorbed_light_that_frees_the_carrier_eV": {"HSE06": 1.07, "DD-r²SCAN": 1.43, "HISS": 1.3, "r²SCAN": 0.53}, "doubts_on_the_cross_section": "A value over 1.4e-14 cm² passes what s-wave scattering allows at 300 K, so it only shows that the capture is very fast.", "direct_multiphonon_cross_section_at_300_K_cm²": {"HSE06": 7.6e-15, "DD-r²SCAN": 1.1e-13, "HISS": 1.8e-14, "r²SCAN": 1.7e-16}, "its_range_among_the_hybrids_in_decades": 1.2, "in_HSE06": {"coupling_eV_per_u½Å": 0.088, "coupling_taken_at": "Se_O(-1)", "Sommerfeld_factor_at_300_K": 1.0, "coefficient_at_300_K_cm³_per_s": 5.1e-08, "cross_section_cm²": {"150 K": 6.5e-15, "450 K": 8.9e-15}, "its_activation_energy_near_300_K_eV": 0.01}}, "hole_capture": {"reaction": "Se_O(-1) + h⁺ → Se_O(0)", "centre": "attractive", "energy_released_eV": {"HSE06": 5.05, "DD-r²SCAN": 5.48, "HISS": 5.77, "r²SCAN": 4.2}, "barrier_rests_on_an_extended_curve_in": "r²SCAN", "barrier_on_the_curves_eV": {"HSE06": "over 2.5", "DD-r²SCAN": "over 2.5", "HISS": "over 2.5", "r²SCAN": "over 2.5"}, "Marcus's_barrier_eV": {"HSE06": "over 2.5", "DD-r²SCAN": "over 2.5", "HISS": "over 2.5", "r²SCAN": "over 2.5"}, "emitted_light_eV": {"HSE06": 4.22, "DD-r²SCAN": 4.58, "HISS": 4.84, "r²SCAN": 3.63}, "its_width_at_0_K_eV": {"HSE06": 0.51, "DD-r²SCAN": 0.53, "HISS": 0.54, "r²SCAN": 0.48}, "doubts_on_the_cross_section": "In HSE06 the capture releases over three times its relaxation energy, where one vibration gives far too little, and other routes usually take over. An attractive centre often captures much faster through its hydrogen-like states.", "direct_multiphonon_cross_section_at_300_K_cm²": {"HSE06": "under 1e-24", "DD-r²SCAN": "under 1e-24", "HISS": "under 1e-24", "r²SCAN": "under 1e-24"}, "in_HSE06": {"coupling_eV_per_u½Å": 0.0066, "coupling_taken_at": "Se_O(-1)", "Sommerfeld_factor_at_300_K": 13.0}}, "agreement_between_methods": {"the_level_lies": {"in the gap's upper half": "HSE06, DD-r²SCAN and HISS", "outside the gap": "r²SCAN"}, "the_lower_barrier_on_the_curves_is": {"the electron's": "HSE06, DD-r²SCAN, HISS and r²SCAN"}, "the_electron's_capture_is": {"not inverted": "HSE06, DD-r²SCAN, HISS and r²SCAN"}, "the_hole's_capture_is": {"inverted": "HSE06, DD-r²SCAN, HISS and r²SCAN"}, "range_of_λ_among_the_hybrids_as_percent_of_its_mean": 10}, "atoms_in_HSE06": {"orbital_that_takes_the_carrier": "By Löwdin's projections at x = 0.5 and one k-point, which can make like atoms differ, it has 38% on Zr2 (mostly d), 15% on Zr6 (mostly d), 6% on Zr5 (mostly d) and 5% on Zr4 (mostly d), and 10% on the half of the atoms that is furthest from the defect.", "bonds_and_near_distances_that_change_most_Å_from_0_to_-1": ["Zr2–Zr6 3.28 → 3.13", "O6–Zr5 2.297 → 2.160", "Zr2–O4 2.151 → 2.247", "Zr2–O5 2.198 → 2.275", "Zr2–O6 2.066 → 2.137", "O1–Zr4 2.094 → 2.039", "Zr6–O7 2.011 → 2.063"], "columns": "atom | place at x = 0, in Å from the defect's middle | move to x = 1, in Å | moments at x = 0 and 1, in μB | Bader charges likewise", "nearest_atoms": ["Se1 | 0.00 0.00 0.00 | -0.04 0.01 -0.01 | 0.00 0.02 | -1.03 -1.04", "Zr1 | 1.09 2.22 -0.16 | -0.01 -0.01 0.01 | 0.00 0.00 | 2.60 2.59", "Zr2 | -2.32 -0.79 0.36 | -0.02 -0.08 0.03 | 0.00 0.40 | 2.60 2.33", "Zr3 | 0.47 -0.29 2.61 | -0.02 0.00 -0.01 | 0.00 0.01 | 2.64 2.63", "O1 | -1.06 -2.46 -0.26 | 0.06 -0.02 -0.04 | 0.00 0.02 | -1.33 -1.33", "O2 | 2.03 0.95 1.62 | -0.01 0.00 0.00 | 0.00 0.00 | -1.39 -1.40", "O3 | 0.34 1.59 -2.25 | 0.00 0.00 0.00 | 0.00 0.00 | -1.34 -1.34", "O4 | -2.76 0.78 -1.04 | -0.02 0.01 -0.02 | 0.00 0.01 | -1.38 -1.39", "Zr4 | 0.84 -3.30 -0.04 | 0.00 0.00 -0.02 | 0.00 0.03 | 2.73 2.71", "O5 | -3.14 0.84 1.59 | -0.02 0.04 0.01 | 0.00 0.01 | -1.39 -1.39", "O6 | -3.72 -1.90 1.41 | -0.14 0.01 0.10 | 0.00 0.04 | -1.38 -1.41", "Zr5 | -4.73 -0.23 2.62 | 0.02 0.00 -0.01 | 0.00 0.04 | 2.72 2.70", "Zr6 | -4.31 -3.36 -0.06 | 0.06 0.05 0.01 | 0.00 0.19 | 2.72 2.61", "O7 | -5.47 -4.83 0.69 | 0.02 0.00 0.00 | 0.00 0.00 | -1.33 -1.34"]}, "curves_in_HSE06": {"columns": "x | Q in u½Å | the cell's energy in eV above its own minimum, of Se_O(0) | of Se_O(-1). Brackets mark a point that the curve leaves out, as one charge's electrons are changing their state there or before it, and a dash one that wasn't obtained.", "points": ["-2.16 | -3.82 | 2.603 | (2.796)", "-1.59 | -2.81 | 1.401 | (1.621)", "-1.04 | -1.84 | 0.600 | (0.843)", "-0.50 | -0.89 | 0.140 | (0.397)", "0.00 | 0.00 | 0.000 | (0.240)", "0.25 | 0.44 | 0.035 | (0.183)", "0.50 | 0.88 | 0.139 | 0.095", "0.75 | 1.32 | 0.313 | 0.026", "1.00 | 1.77 | 0.557 | 0.000", "1.59 | 2.81 | 1.414 | 0.168", "2.11 | 3.73 | 2.472 | 0.617", "2.64 | 4.67 | 3.871 | 1.410", "3.20 | 5.65 | 5.635 | 2.607"]}, "host_crystal": {"primitive_cell_Å": ["5.1534 0.0000 -0.0098", "0.0000 5.2249 0.0000", "-0.8617 0.0000 5.2606"], "supercell_matrix": [[-1, -2, -1], [1, -2, 1], [-2, 1, 1]], "nearest_image_Å": 12.5, "means_over_directions_in_r²SCAN": {"optical_permittivity": 4.86, "static_permittivity": 20.1, "mean_longitudinal_optical_phonon_meV": 87}, "masses_of_one_band_and_valley_in_HSE06": {"electron": {"density_of_states": 3.1, "harmonic_mean": 1.4}, "hole": {"density_of_states": 3.3, "harmonic_mean": 2.6}}}, "notes_on_the_results": {"notes_with_values_in_HSE06_unless_they_name_another_method": ["In r²SCAN the level lies outside the gap, so one of the two charges would give up its carrier to a band."]}, "run_times": ["HSE06 relaxation and search for lower electronic states in our DFT code, 3 runs (144 atoms): 25 to 30 s each on one H100.", "HSE06 in our DFT code: both charges' relaxations, the points of both curves, and the searches for lower electronic states (144 atoms): 218 s on one H100.", "HSE06 relaxation of the perfect supercell, and band edges in the primitive cell, in our DFT code (144 atoms): 16 s on one H200.", "HSE06 electron–phonon couplings with the band edges in our DFT code (144 atoms): 95 s on one H100.", "DD-r²SCAN in our DFT code: both charges' relaxations, the points of both curves, and the searches for lower electronic states (144 atoms): 268 s on one H100.", "DD-r²SCAN relaxation of the perfect supercell, and band edges in the primitive cell, in our DFT code (144 atoms): 24 s on one H200.", "HISS in our DFT code: both charges' relaxations, the points of both curves, and the searches for lower electronic states (144 atoms): 229 s on one H100.", "HISS relaxation of the perfect supercell, and band edges in the primitive cell, in our DFT code (144 atoms): 33 s on one H200.", "r²SCAN in our DFT code: both charges' relaxations, the points of both curves, and the searches for lower electronic states (144 atoms): 913 s on 32 vCPUs (AMD EPYC 9755).", "r²SCAN relaxation of the perfect supercell, and band edges in the primitive cell, in our DFT code (144 atoms): 12 s on 32 vCPUs (AMD EPYC)."]}